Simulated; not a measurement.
{"formula": "Bi2ScAlO6", "space_group": "P2_1/c", "property": "effective masses", "method": {"name": "r²SCAN without spin–orbit coupling or phonons, as the bare bands' conductivity masses, averaged over each edge's carriers at 300 K", "program": "The DFT code and BoltzTraP2 26.3.1", "known_error": "Without spin–orbit coupling, masses in compounds of Tl, Pb, Bi, Po or At can be far off, and in our tests on two lead chalcogenides were about four times the measured ones or more."}, "notes": ["A carrier's mass is the harmonic mean over directions.", "The distance to the next band is the least at one k-point, among the states within 0.1 eV of the edge.", "Spin–orbit coupling on its heavy atoms can change the masses markedly.", "Coordinates of k are in the reciprocal axes of the conventional cell.", "The remaining notes are on the crystal's structure and ground state.", "With spin–orbit coupling a gap in r²SCAN is usually too narrow, so it needn't be nearer the real one than the gap without."], "values": {"electron_mass_mₑ": 0.66, "electron_masses_by_direction_mₑ": {"at 4° from the normal to the ab plane": 0.47, "along b": 0.65, "at 4° from a": 1.1}, "electron_density_of_states_mass_mₑ": 0.79, "effective_density_of_conduction_states_at_300_K_per_cm3": 1.8e+19, "conduction_bottom_at": "Γ", "distance_to_the_next_conduction_band_eV": 0.06, "hole_mass_mₑ": 1.3, "hole_masses_by_direction_mₑ": {"at 7° from the normal to the ab plane": 0.85, "along b": 1.7, "at 7° from a": 2.1}, "hole_density_of_states_mass_mₑ": 2.2, "effective_density_of_valence_states_at_300_K_per_cm3": 8.3e+19, "valence_top_at": "near k = (0, 0.33, 0)", "distance_to_the_next_valence_band_eV": 0.0}, "structure": {"cell": {"a": 5.446, "b": 5.612, "c": 9.506, "beta": 124.83}, "sites": [["Bi", "4e", 0.2433, 0.0428, 0.7508], ["Sc", "2a", 0, 0, 0], ["Al", "2d", 0.5, 0, 0.5], ["O", "4e", 0.1676, 0.1923, 0.4555], ["O", "4e", 0.2693, 0.7126, 0.456], ["O", "4e", 0.3513, 0.0238, 0.2615]], "relaxed_in": "r²SCAN", "starting_structure": "a calculated one from the Alexandria database"}, "ground_state": {"method": "r²SCAN", "program": "dft", "energy_above_hull_meV_per_atom": 65, "magnetic_order": "none"}, "notes_on_the_results": {"notes": ["The remaining notes are on the crystal's structure and ground state.", "Without spin–orbit coupling, a wide gap in r²SCAN of an oxide of Bi is typically within about 10% of the measured edge of absorption."]}, "run_times": {"this_property": ["r²SCAN single point with band energies, 6 runs (20 atoms, 36 k-points): from 8 s (bands at 67 k-points) to 20 s (bands at 320 k-points) on 16 vCPUs (AMD EPYC), summing to 88 s.", "r²SCAN single point with band energies (20 atoms, 36 k-points, bands at 1 k-point): 9 s on 4 vCPUs (AMD EPYC).", "BoltzTraP2, band interpolation and Boltzmann transport (20 atoms, 5 bands, 712 irreducible k-points): 20 s on 4 vCPUs (Intel Xeon).", "Together these used 25 vCPU-minutes."]}}